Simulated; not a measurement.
{"property": "how strain changes a hop's barrier", "host": "orthorhombic Si2N2O", "formula": "Si2N2O", "defect": "an interstitial La", "symbol": "La_i", "method": "Plane-wave PAW DFT, in a supercell of 160 sites with one k-point away from Γ, Gaussian smearing of 0.01 eV and no symmetry, at 0 K and without vibrations, dispersion or spin–orbit coupling. The starts are the lowest form and the highest saddle of the lowest path for long-range travel that a search with elastic bands had found in r²SCAN, without strain and with an older build. r²SCAN relaxed the atoms to 0.005 eV/Å without strain, and to 0.01 at each strain of the series. The saddle, to twice those forces, came from a minimum-mode search that tested its curvature and order once but not its ends, and was mostly followed by relaxations across that mode and our own Newton steps along it. HSE06 and PBEsol each moved the atoms again, without strain. Each method has its own lattice and elastic constants, and its cutoff's middle is 570 eV in r²SCAN, 510 eV in HSE06 and 510 eV in PBEsol. Each relaxed cell was searched for lower electronic states. A strained one starts from the unstrained structure and magnetic order, so another form may come lower under strain. Dipoles come from the stress less the perfect supercell's, averaged over the defect's own symmetry. Charged formation energies have Kumagai and Oba's correction, with r²SCAN's static permittivity and its slope in the strain. Their dipoles take the band edge's own slope, in place of the program's estimated offset. A barrier is a plain difference of energies.", "known_error": "This kind missed its check against measurements. The main methods missed five measured migration volumes, all small, by 93% of their mean size on average. Only one was in a host with a gap, germanium, where r²SCAN has the right sign but over twice the size. No saddle's anisotropy was checked. A migration volume can depend on the supercell's size, mostly in oxides and Ge. In r²SCAN a larger supercell changed 13 of 77 migration volumes by over 10% and 0.5 Å³, with a median of 19% among those. Ten of them were among the 32 in oxides, and two among the five in Ge.", "definitions": "Strain and stress are positive in tension. The conventional cell's a lies along x and its b in the plane of x and y, and tensors are listed as xx, yy, zz, yz, xz and xy. The elastic dipole is minus the formation energy's slope in the strain, with the atoms' chemical potentials fixed. The relaxation volume is that energy's slope in the pressure, where 1 Å³ is 6.24 meV/GPa. It's the crystal's change of volume at a fixed number of sites. An atom's listed neighbours are only its nearest, and may leave out bonds that are over about a tenth longer. A charged defect's values depend on where its electrons go, and have the Fermi level tied to the valence band's top unless they name the conduction band. Where a strain splits either edge, dipoles and slopes take its mean. The barrier is the saddle's energy over the lowest form's, which needn't lie beside it, and leaves out the defect's formation. The migration dipole is the saddle's less the mean over the lowest form's orientations, and a positive migration volume means that pressure raises the barrier. Under biaxial strain the crystal is a film on the named plane with a free face, and under uniaxial stress a bar along the named direction with free sides, both by linear elasticity.", "notes": ["This charge needn't be the stable one at a given Fermi level.", "Without strain, one such path runs only along one line, or any equivalent one, and the search found none as low that spreads further."], "host_crystal": {"space_group": "Cmc2_1", "a_b_c_Å": {"r²SCAN": [8.885, 5.501, 4.856], "HSE06": [8.887, 5.506, 4.857], "PBEsol": [8.92, 5.517, 4.864]}, "volume_per_atom_Å3": {"r²SCAN": 11.87, "HSE06": 11.88, "PBEsol": 11.97}, "bulk_modulus_GPa": {"r²SCAN": 134, "HSE06": 143, "PBEsol": 123}, "elastic_constants_in_r²SCAN_GPa": {"C11": 322, "C12": 78, "C13": 51, "C22": 245, "C23": 31, "C33": 338, "C44": 144, "C55": 64, "C66": 79}, "band_gap_eV": {"r²SCAN": 5.63, "HSE06": 6.59, "PBEsol": 4.95}, "gap_under_pressure_meV_per_GPa": {"r²SCAN": 66.4, "HSE06": 57.8, "PBEsol": 64.8}}, "lowest_form": {"charge": 3, "net_spin_μB": 0, "structure_in_r²SCAN": {"point_group_within_0.1_Å": "m", "in_words": "One La lies between the sites, with 3 O at 2.36 to 2.54 Å, 2 N at 2.56 Å, 4 N at 2.80 to 2.92 Å, 1 O at 3.00 Å and 10 Si at 3.00 to 3.38 Å.", "nearest_atoms_Å": ["La 0.00 0.00 0.00", "O 0.00 2.35 -0.20", "O 0.00 -1.00 2.21", "O 0.00 -0.92 -2.37", "N 2.01 -1.42 -0.71", "N -2.02 -1.42 -0.71", "N 2.39 1.28 -0.71", "N -2.38 1.28 -0.71", "N 2.39 -0.04 1.66", "N -2.40 -0.03 1.66", "Si -3.00 -0.18 0.05", "Si 3.00 -0.19 0.05", "O 0.00 -3.00 -0.18", "Si -1.64 2.67 0.04", "Si 1.64 2.68 0.04", "Si 1.63 -1.32 -2.42", "Si -1.63 -1.32 -2.42", "Si -1.62 -1.33 2.52", "Si 1.62 -1.34 2.52", "Si -1.62 -2.96 0.05"]}, "Bader_charges_and_volumes_in_r²SCAN": "La +2.08 e and 17.8 Å³; the perfect host's N -2.41 e and 17.5 Å³; the perfect host's O -1.70 e and 17.9 Å³; the perfect host's Si +3.26 e and 3.0 Å³", "elastic_dipole_eV": {"r²SCAN": [-0.7, 12.0, 2.5, -1.2, 0.0, 0.0], "HSE06": [-1.0, 12.6, 2.6, -1.0, 0.0, 0.0], "PBEsol": [-3.0, 9.7, 1.4, -1.0, 0.0, 0.0]}, "relaxation_volume_Å3": {"r²SCAN": 6.8, "HSE06": 6.5, "PBEsol": 4.8}, "relaxation_volume_with_the_Fermi_level_at_the_conduction_band_Å3": {"r²SCAN": 38.7, "HSE06": 34.3, "PBEsol": 35.9}}, "saddle": {"charge": 3, "net_spin_μB": 0, "structure_in_r²SCAN": {"point_group_within_0.1_Å": "m", "in_words": "One La lies between the sites, with 2 O at 2.27 to 2.32 Å, 4 N at 2.55 to 2.68 Å, 2 Si at 2.87 to 2.88 Å and 6 Si at 3.06 to 3.29 Å.", "nearest_atoms_Å": ["La 0.00 0.00 0.00", "O 0.00 -2.01 1.07", "O -0.01 1.70 -1.58", "N -2.36 -0.84 0.43", "N 2.37 -0.85 0.44", "N 1.87 1.86 0.41", "N -1.88 1.86 0.40", "Si 1.67 1.92 -1.33", "Si -1.68 1.92 -1.34", "Si -1.67 -2.24 1.25", "Si 1.67 -2.25 1.27", "Si 2.90 0.67 1.21", "Si -2.91 0.67 1.21", "Si 2.87 -1.00 -1.25", "Si -2.87 -1.01 -1.25"]}, "Bader_charges_and_volumes_in_r²SCAN": "La +2.07 e and 18.9 Å³", "elastic_dipole_eV": {"r²SCAN": [-1.5, 15.6, -0.4, -9.5, 0.0, 0.0], "HSE06": [-1.7, 16.3, 0.1, -9.3, 0.0, 0.0], "PBEsol": [-4.1, 12.5, -1.8, -8.7, 0.0, 0.0]}, "relaxation_volume_Å3": {"r²SCAN": 7.2, "HSE06": 7.1, "PBEsol": 4.6}, "relaxation_volume_with_the_Fermi_level_at_the_conduction_band_Å3": {"r²SCAN": 39.2, "HSE06": 34.9, "PBEsol": 35.7}}, "hop": {"largest_moves_between_its_ends": "La by (0.0, -1.3, -2.4) Å", "barrier_eV": {"r²SCAN": 1.63, "HSE06": 1.65, "PBEsol": 1.57}, "migration_dipole_eV": {"r²SCAN": [-0.8, 3.5, -3.0, -9.5, 0.0, 0.0], "HSE06": [-0.7, 3.7, -2.6, -9.3, 0.0, 0.0], "PBEsol": [-1.1, 2.8, -3.2, -8.7, 0.0, 0.0]}, "migration_volume_Å3": {"r²SCAN": 0.4, "HSE06": 0.5, "PBEsol": -0.2}, "slopes_of_the_barrier": {"meV_per_%_of_biaxial_strain": {"(0 0 1)": {"r²SCAN": -35, "HSE06": -37, "PBEsol": -25}}, "meV_per_%_of_strain_under_uniaxial_stress": {"[1 0 0]": {"r²SCAN": 15, "HSE06": 16, "PBEsol": 15}}}, "classical_rates_with_an_assumed_prefactor_of_1e13_per_s": {"at_400_°C": {"log10_of_hops_per_s": {"r²SCAN": 0.8, "HSE06": 0.6, "PBEsol": 1.3}, "factor_at_1_GPa_of_pressure": {"r²SCAN": 0.96, "HSE06": 0.94, "PBEsol": 1.0}, "range_of_the_methods_in_decades": 0.7}}}, "agreement_of_the_methods": "Each of the defect's volumes and slopes has 3 methods. Of the 7 that aren't close to zero, they differ on the sign of 1 (the migration volume), and their range is a median 30% of the largest size.", "series_in_r²SCAN": {"hydrostatic_pressure": {"volume_change_%": [-1.5, 0.0, 1.5], "pressure_GPa": [1.95, 0.0, -2.08], "lowest_form": {"mean_distance_from_La_to_its_3_nearest_O_Å": [2.428, 2.442, 2.457]}, "saddle": {"mean_distance_from_La_to_its_2_nearest_O_Å": [2.288, 2.297, 2.306]}, "barrier_eV": [1.632, 1.633, 1.623]}, "biaxial_strain_on_(0 0 1)": {"strain_%": [-2.0, -1.0, 0.0, 1.0, 2.0], "stress_GPa": [-6.44, -3.37, 0.0, 3.68, 7.53], "volume_change_per_unit_strain": 1.76, "lowest_form": {"mean_distance_from_La_to_its_3_nearest_O_Å": [2.413, 2.428, 2.442, 2.457, 2.47]}, "saddle": {"mean_distance_from_La_to_its_2_nearest_O_Å": [2.272, 2.285, 2.297, 2.307, 2.315]}, "barrier_eV": [1.689, 1.663, 1.633, 1.595, 1.553]}, "uniaxial_stress_along_[1 0 0]": {"strain_%": [-1.0, 0.0, 1.0], "stress_GPa": [-2.91, 0.0, 2.94], "volume_change_per_unit_strain": 0.57, "lowest_form": {"mean_distance_from_La_to_its_3_nearest_O_Å": [2.44, 2.442, 2.444]}, "saddle": {"mean_distance_from_La_to_its_2_nearest_O_Å": [2.298, 2.297, 2.296]}, "barrier_eV": [1.618, 1.633, 1.649]}}, "run_times": ["r²SCAN relaxation and search for lower states of the perfect supercell, in the DFT code (160 atoms): 101 s on 8 vCPUs (AMD EPYC).", "r²SCAN relaxation and search for lower states, in the DFT code (161 atoms): 174 s on 8 vCPUs (Intel Xeon).", "r²SCAN relaxations and searches for lower states under strain of the perfect supercell, in the DFT code, 3 runs (160 atoms): 156 to 574 s each on 8 vCPUs (AMD EPYC).", "r²SCAN relaxations and searches for lower states under strain, in the DFT code (161 atoms): 1,007 s on 8 vCPUs (AMD EPYC).", "r²SCAN saddle search and search for lower states, in the DFT code (161 atoms): 478 s on 8 vCPUs (AMD EPYC).", "r²SCAN saddle searches and searches for lower states under strain, in the DFT code (161 atoms): 1,010 s on 8 vCPUs (AMD EPYC).", "HSE06 relaxation and search for lower states of the perfect supercell, in the DFT code (160 atoms): 24 s on one H200.", "HSE06 relaxation and search for lower states, in the DFT code (161 atoms): 26 s on one H100.", "HSE06 saddle search and search for lower states, in the DFT code (161 atoms): 29 s on one H100.", "PBEsol relaxation and search for lower states of the perfect supercell, in the DFT code (160 atoms): 53 s on 8 vCPUs (AMD EPYC).", "PBEsol relaxation and search for lower states, in the DFT code (161 atoms): 112 s on 8 vCPUs (Intel Xeon).", "PBEsol saddle search and search for lower states, in the DFT code (161 atoms): 126 s on 8 vCPUs (Intel Xeon)."]}